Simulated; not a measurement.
{"step": "MoO(acac)2(OH)* → MoO(acac)2* + OH*", "abbreviations": {"acac": "acetylacetonate, C5H7O2"}, "face": "Mo(110)", "about": "Part of a network of reactions for the thermal atomic layer deposition of Mo on itself. The slab was cut from the crystal at rev-vdW-DF2's lattice (a = 3.149 Å), and is 6.7 Å thick, with its lowest 50% of atoms held. In rev-vdW-DF2's tests of this slab with Cl, CO and an adatom, a finer k-mesh than the energies' moved an energy of adsorption by up to 0.03 eV (1.5%), a wider cell (where the site was the same) by 0.02 eV (0.8%), and more held layers by 0.02 eV (0.9%), where the percentages are of those energies' mean size. ", "method": "Plane-wave PAW DFT in our DFT code. rev-vdW-DF2 made the structures and vibrations, from starts that learned potentials proposed, and r²SCAN+rVV10, optB88-vdW and RPBE are single points on those structures. optB88-vdW is close kin to rev-vdW-DF2, so their agreement shows little, and RPBE has no dispersion, so it binds large fragments too weakly. A star marks what is adsorbed. Each fragment is alone in its cell on a clean face, where a film that grows is crowded and rough. Energies are electronic, with no zero-point energy unless they say so. The slab is Mo100, with its lowest 50 atoms held, in a cell of 1.75 nm² by 25 Å, with a dipole correction. Its k-mesh is 2×2 shifted for structures and 3×3 for energies, which are extrapolated from a Gaussian smearing of 0.2 eV. Each energy had a search for lower electronic states. rev-vdW-DF2's also tested for a magnet, and the other methods have spin only where it found one. Wavenumbers are with the slab held still, so by the reduced mass the stretch of a bond to one of its atoms is too low, by up to about half where that atom is much the lighter. Reactants and products are each at their lowest found, and apart, from runs that aren't among those timed here. Atoms count as bonded within 1.22 times the sum of their covalent radii plus 0.1 Å, and hollows of different stacking aren't told apart.", "search": "The learned potential PET-MAD began 18 scans and 40 guesses with the bonds half made, and refined the lowest, which it also tried at 24 other places. Another learned potential climbed from 32 copies of the lowest tops. DFT tried 3 of the lowest paths, and a lower one may exist. Moves between sites and conformers are taken to be faster than the step. One calculator jumped between all these structures, which is the likely cause of any warning on its trajectory's energy.", "known_errors": ["Against 15 barriers of small molecules on Ru, Rh, Ir and NiAl, derived from measurements (three are those of functionals that match molecular beams, one of them RPBE), the mean absolute error was 0.41 eV (46% of the mean size) in rev-vdW-DF2, 0.50 (55%) in r²SCAN+rVV10, 0.35 (39%) in optB88-vdW and 0.16 (18%) in RPBE. On average rev-vdW-DF2 put the 7 from the gas 0.56 eV (77%) too low, the 5 splittings on the surface 0.29 eV (31%) too low and the 3 recombinations 0.28 eV (22%) too high. In rev-vdW-DF2, 29 differences between them of over 0.2 eV (0.87 on average) were 58% off, and 86% had the right sign. So rev-vdW-DF2 missed our pass mark (0.2 eV and 25%, with differences under 50% off and 85% right in sign). RPBE met it. Trends between faces are barely tested. No measured case had a halogen, a precursor or a large ligand, or was on Mo or a silicide.", "In all 26 whole reactions that were checked against tabulated enthalpies (of metal halides, carbonyls and RuO₄), all four methods put the way from the gaseous precursor to the film too far uphill, by a mean 1.6 to 1.9 eV a molecule (47% to 57% of the mean size). Their spread doesn't show this error, and how it's shared among the steps is unknown.", "A random 162 steps were searched again on PET-MAD alone, about three times as hard and from another seed. In rev-vdW-DF2 its top was over 0.1 eV lower (about 14% of a typical barrier) in 24, and that much higher in 11. Only 10 of the lower ones were converged saddles that lead to the products, and those were at most 0.5 eV lower.", "As a test of the program alone, VASP made r²SCAN+rVV10 single points on the same structures for 1099 steps of smaller fragments without spin. Its barriers differed from our DFT code's by a mean 0.004 eV (0.6% of their mean size), and by at most 0.03."], "outcome": "The top is a saddle that was converged on DFT's forces, with a negative curvature along its mode. DFT relaxations from its two sides gave the structures before and after it. Those could stop at 0.05 eV/Å, so either may be a shelf and no true minimum.", "top_above_the_reactants_eV": {"rev-vdW-DF2": 0.72, "r²SCAN+rVV10": 0.82, "optB88-vdW": 0.62, "RPBE": 0.56, "range": "0.26 eV, 38% of their mean size (0.20 eV without RPBE)"}, "reaction_energy_eV": {"rev-vdW-DF2": -0.71, "r²SCAN+rVV10": -0.68, "optB88-vdW": -0.8, "RPBE": -0.69, "range": "0.12 eV, 17% of their mean size (0.12 eV without RPBE)", "signs": "agree"}, "rates": {"about": "By transition-state theory, at kT/h over the highest in free energy of the top and the two sides, with no tunnelling, diffusion or count of equivalent paths. Where two fragments meet, a constant is per site, and is to be multiplied by both coverages. The adsorbate's atoms vibrate harmonically on a rigid slab, with imaginary modes and those under 50 cm⁻¹ raised to that, which understates the entropy of what is loosely bound.", "°C": [200, 300, 400], "forward": {"rev-vdW-DF2_zero_point_change_to_the_top_eV": 0.01, "rev-vdW-DF2_prefactor_over_the_top_at_300_°C_per_s": "1.7e+13", "log10_rate_constant_per_s": {"rev-vdW-DF2": [5.3, 6.8, 7.8], "r²SCAN+rVV10": [4.4, 6.0, 7.1], "optB88-vdW": [6.5, 7.7, 8.5], "RPBE": [7.1, 8.2, 9.0], "range": [2.7, 2.2, 1.9], "range_without_RPBE": [2.1, 1.7, 1.4]}}, "backward": {"rev-vdW-DF2_zero_point_change_to_the_top_eV": -0.03, "rev-vdW-DF2_prefactor_over_the_top_at_300_°C_per_s": "2.7e+13", "log10_rate_constant_per_s": {"rev-vdW-DF2": [-1.5, 1.2, 3.0], "r²SCAN+rVV10": [-2.2, 0.5, 2.5], "optB88-vdW": [-1.3, 1.3, 3.1], "RPBE": [0.5, 2.8, 4.4], "range": [2.7, 2.3, 1.9], "range_without_RPBE": [0.9, 0.8, 0.6]}}}, "in_rev-vdW-DF2": {"apart": {"MoO(acac)2(OH)*": "Mo to 4 Mo; C to 1 Mo (×4); H to 1 Mo (×4); C to 3 Mo (×2); O to 1 Mo (×4); C to 2 Mo (×2); O to 3 Mo", "MoO(acac)2*": "Mo to 4 Mo; C to 1 Mo (×4); H to 1 Mo (×2); C to 2 Mo (×3); O to 1 Mo (×3); O to 3 Mo", "OH*": "O to 3 Mo"}, "along_the_path": {"before": {"eV_against_the_top_on_the_structures_mesh": -0.66, "parting_Mo1–O30_Å": 2.08, "bonded": "Mo to 4 Mo; C to 2 Mo (×3); O to 2 Mo; C to 1 Mo (×2); H to 1 Mo (×2); C to 3 Mo; O to 1 Mo (×4)"}, "top": {"eV_against_the_top_on_the_structures_mesh": 0.0, "parting_Mo1–O30_Å": 2.97, "bonded": "Mo to 4 Mo; C to 2 Mo (×3); O to 2 Mo; C to 1 Mo (×2); H to 1 Mo (×2); C to 3 Mo; O to 1 Mo (×4)"}, "after": {"eV_against_the_top_on_the_structures_mesh": -0.44, "parting_Mo1–O30_Å": 3.85, "bonded": "Mo to 3 Mo; C to 2 Mo (×2); O to 2 Mo (×2); C to 1 Mo (×3); H to 1 Mo; C to 3 Mo; O to 1 Mo (×3)"}}, "at_the_top": {"bonds_to_the_slab_Å": {"Mo1–Mo(s)": [2.49, 2.82, 2.84, 3.31], "C6–Mo(s)": [2.35, 2.46], "O7–Mo(s)": [2.19, 2.25], "C8–Mo(s)": [2.33, 2.53], "C16–Mo(s)": [2.58], "H18–Mo(s)": [2.05], "C20–Mo(s)": [2.5, 2.6, 2.64], "O21–Mo(s)": [1.98], "C22–Mo(s)": [2.24], "C24–Mo(s)": [2.53, 2.67], "H27–Mo(s)": [2.13], "O29–Mo(s)": [2.1], "O30–Mo(s)": [2.03], "O32–Mo(s)": [2.01]}, "own_bonds_Å": {"C2–C6": 1.52, "Mo1–O7": 2.25, "C6–O7": 1.42, "C6–C8": 1.51, "C8–C10": 1.44, "C10–C11": 1.5, "Mo1–O15": 2.04, "C10–O15": 1.3, "C16–H18": 1.15, "C16–C20": 1.51, "C20–O21": 1.38, "C20–C22": 1.46, "C22–C24": 1.43, "C24–C25": 1.5, "Mo1–O29": 2.14, "C24–O29": 1.37, "Mo1–O32": 1.86}, "bader_charge_e": -3.12, "bader_charges_e": {"Mo1": 1.39, "C2": 0.03, "C6": 0.2, "O7": -1.08, "C8": -0.3, "C10": 0.66, "C11": 0.01, "O15": -1.13, "C16": -0.05, "C20": 0.34, "O21": -1.04, "C22": -0.17, "C24": 0.39, "C25": -0.01, "O29": -1.08, "O30": -1.12, "O32": -0.98}, "work_function_eV": {"clean": 4.84, "with_it": 3.94}, "d_band_centre_of_the_bonded_atoms_when_clean_eV": -0.2, "largest_move_of_a_slab_atom_Å": 0.19, "wavenumbers_cm-1": "174i 70 87 98 114 120 137 147 156 173 176 183 202 209 211 219 228 230 236 249 255 268 272 282 296 324 353 364 381 393 398 412 421 455 463 471 493 514 516 552 577 603 632 639 652 677 748 807 819 847 894 922 928 956 990 993 994 1014 1020 1054 1059 1117 1149 1165 1182 1233 1299 1310 1325 1337 1342 1346 1372 1374 1397 1404 1413 1418 1437 1472 1510 2309 2542 2896 2899 2912 2947 2951 2969 2988 3006 3029 3034 3040 3070 3617", "structure_Å": "Mo1 0.00 0.00 2.11; C2 0.76 4.04 3.18; H3 1.51 4.85 3.27; H4 -0.23 4.51 3.04; H5 0.74 3.45 4.11; C6 1.10 3.16 2.00; O7 0.06 2.22 1.76; C8 2.48 2.53 2.05; H9 3.26 3.27 2.30; C10 2.67 1.33 2.82; C11 3.94 1.08 3.57; H12 4.77 1.69 3.18; H13 4.21 0.02 3.51; H14 3.78 1.34 4.63; O15 1.67 0.56 3.14; C16 4.92 -4.06 2.64; H17 4.59 -5.01 3.07; H18 5.79 -4.33 1.93; H19 5.44 -3.44 3.39; C20 3.77 -3.26 2.07; O21 4.00 -1.90 2.11; C22 2.44 -3.80 2.34; H23 2.39 -4.77 2.84; C24 1.21 -3.09 2.20; C25 -0.04 -3.72 2.75; H26 -0.40 -3.13 3.61; H27 -0.96 -3.70 2.09; H28 0.14 -4.76 3.05; O29 1.28 -1.72 2.18; O30 -2.46 1.65 1.98; H31 -3.20 1.27 2.48; O32 -1.43 -1.19 2.13; Mo(s) -1.44 -1.45 0.14; Mo(s) -2.33 1.10 0.03; Mo(s) 1.34 -1.45 0.10; Mo(s) 0.50 1.10 -0.07; Mo(s) -0.39 3.69 0.12; Mo(s) 2.28 3.67 0.02; Mo(s) 3.24 1.15 0.08; Mo(s) 5.00 -4.07 0.06; Mo(s) 2.26 -4.07 0.12; Mo(s) 4.09 -1.43 0.18; Mo(s) -0.48 -4.03 0.04"}}, "notes": ["Whatever has over nine atoms other than H is in a wider cell than the rest. Each energy is taken against its own cell's clean slab."], "run_times": ["a search for a fragment's poses with the learned potential PET-MAD (132 atoms): 2,301 s on 16 vCPUs (Intel Xeon).", "a search for a step's saddles with the learned potential PET-MAD (132 atoms): 3,276 s on 16 vCPUs (AMD EPYC).", "rev-vdW-DF2 search for a saddle and its ends in our DFT code, with the learned potential PET-MAD choosing the steps, 2 runs (132 atoms): 1,375 to 4,864 s each on 16 vCPUs (AMD EPYC).", "rev-vdW-DF2 relaxation of a slab in our DFT code (100 atoms): 112 s on 16 vCPUs (AMD EPYC).", "rev-vdW-DF2 single point on a slab in our DFT code, with a search for lower electronic states, 3 runs (100 to 132 atoms): 64 to 610 s each on 16 vCPUs (AMD EPYC).", "r²SCAN+rVV10 single point on a slab in our DFT code, with a search for lower electronic states, 2 runs (100 to 132 atoms): 253 to 500 s each on 16 vCPUs (AMD EPYC, Intel Xeon).", "optB88-vdW single point on a slab in our DFT code, with a search for lower electronic states, 2 runs (100 to 132 atoms): 78 to 130 s each on 16 vCPUs (AMD EPYC).", "RPBE single point on a slab in our DFT code, with a search for lower electronic states, 2 runs (100 to 132 atoms): 63 to 306 s each on 16 vCPUs (AMD EPYC, Intel Xeon).", "searches for saddles and their ends with a learned potential, and not DFT (132 atoms): 11 s on one shared H100.", "rev-vdW-DF2 force constants of an adsorbate by finite differences in our DFT code, 6 runs (132 atoms): 1,172 to 5,715 s each on 16 vCPUs (AMD EPYC, Intel Xeon)."]}